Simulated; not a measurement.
{"formula": "TiIrGe", "space_group": "Ima2", "property": "electric field gradients and quadrupole couplings", "method": {"name": "r²SCAN", "program": "dft", "known_error": "These runs use the DFT code's usual PAW data, as the ground state did."}, "notes": ["The gradients are for atoms at rest. Vzz is the tensor's principal value of largest size. A coupling is the size of eQVzz/h, for the isotope's tabulated quadrupole moment Q (Stone, IAEA, INDC(NDS)-0833, 2021). A site's number counts its element's sites in the structure's order.", "Spin–orbit coupling is left out, which can move the gradients at and beside Ir. In our tests it moved some heavy elements' by next to nothing, and Bi's in Bi₂Se₃ by over half.", "The gradients are those of the magnetic state, whose order, uneven filling of the orbitals or slight distortion can give a site a gradient or an asymmetry that the structure's symmetry forbids. Where it makes a site's atoms differ, the largest is given. An NQR line leaves out the hyperfine field of that order, which would split it.", "The remaining notes are on the crystal's structure and ground state.", "r²SCAN can give a metal moments that are too large, or that the real one lacks, and can choose the wrong order."], "caution": "Some of these results are doubtful; see the notes after them.", "structure": {"cell": {"a": 7.398, "b": 11.243, "c": 6.534}, "sites": [["Ti", "4b", 0.25, 0.0004, 0], ["Ti", "4b", 0.25, 0.1958, 0.3731], ["Ti", "4b", 0.25, 0.7263, 0.8429], ["Ir", "4a", 0, 0, 0.3231], ["Ir", "8c", 0.0464, 0.1239, 0.703], ["Ge", "4b", 0.25, 0.5427, 0.0795], ["Ge", "8c", 0.0033, 0.1676, 0.0746]], "relaxed_in": "r²SCAN", "starting_structure": "a calculated one from the Materials Project"}, "values": {"sites": {"Ti1": {"Vzz_1e21_V_per_m2": -1.39, "asymmetry": 0.08, "isotope": "49Ti", "quadrupole_coupling_size_MHz": 8.3, "highest_NQR_line_MHz": 1.78}, "Ti2": {"Vzz_1e21_V_per_m2": -3.14, "asymmetry": 0.16, "isotope": "49Ti", "quadrupole_coupling_size_MHz": 18.7, "highest_NQR_line_MHz": 4.0}, "Ti3": {"Vzz_1e21_V_per_m2": -0.56, "asymmetry": 0.18, "isotope": "49Ti", "quadrupole_coupling_size_MHz": 3.36, "highest_NQR_line_MHz": 0.718}, "Ir1": {"Vzz_1e21_V_per_m2": 3.65, "asymmetry": 0.94, "Vzz_axis": "at 73° to its shortest bond (to Ge)", "isotope": "191Ir", "quadrupole_coupling_size_MHz": 72.1, "highest_NQR_line_MHz": 41.0}, "Ir2": {"Vzz_1e21_V_per_m2": 1.95, "asymmetry": 0.78, "Vzz_axis": "at 65° to its shortest bond (to Ge)", "isotope": "191Ir", "quadrupole_coupling_size_MHz": 38.5, "highest_NQR_line_MHz": 21.1}, "Ge1": {"Vzz_1e21_V_per_m2": 5.49, "asymmetry": 0.58, "isotope": "73Ge", "quadrupole_coupling_size_MHz": 26.0, "highest_NQR_line_MHz": 4.21}, "Ge2": {"Vzz_1e21_V_per_m2": -1.13, "asymmetry": 0.97, "isotope": "73Ge", "quadrupole_coupling_size_MHz": 5.36, "highest_NQR_line_MHz": 0.821}}}, "ground_state": {"method": "r²SCAN", "program": "dft", "energy_above_hull_meV_per_atom": 7, "magnetic_order": "ferromagnetic", "kind_of_order_is_decided_in_this_method": false}, "notes_on_the_results": {"notes": ["By Löwdin's projections in the DFT code, Ir1's d orbitals hold 8.09 electrons, and dxy + dx²−y² − (dxz + dyz)/2 − dz² is −0.16, with z along the axis of Vzz; Ir2's d orbitals hold 8.05 electrons, and dxy + dx²−y² − (dxz + dyz)/2 − dz² is −0.04, with z along the axis of Vzz. These counts move charge from anions to cations, so they compare only between sites with like neighbours, and to about 0.03 electron. A positive imbalance makes Vzz more positive, but uneven p orbitals, which aren't counted, often outweigh it.", "The gradient at Ir1 and Ir2 is less sure than the known error says.", "At Ti1, Ti2, Ti3, Ge1 and Ge2, a coarser mesh of k-points may change the gradient by up to a quarter, or by 0.04 × 10²¹ V/m² where it is small.", "Where the asymmetry is near 1, Vzz's sign and axis say little.", "The remaining notes are on the crystal's structure and ground state.", "The crystal lies 7 meV per atom above another structure of this formula, one from the Materials Project in space group Pnma.", "The magnetic order is undecided, since the lowest states are too close to rank with confidence."]}, "run_times": {"this_property": ["r²SCAN single point with electric field gradients (18 atoms, 720 k-points, spin-polarised): 6.8 min on 16 vCPUs (Intel Xeon).", "r²SCAN single point with electric field gradients on a coarser k-mesh as a check (18 atoms, 384 k-points, spin-polarised): 4.7 min on 16 vCPUs (Intel Xeon).", "r²SCAN single point (18 atoms, 384 k-points, spin-polarised): 2.6 min on 16 vCPUs (AMD EPYC).", "Together these used 3.8 vCPU-hours."]}}